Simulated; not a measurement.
{"formula": "Sr6Te3SeS2", "space_group": "C2/m", "property": "effective masses", "method": {"name": "r²SCAN+rVV10 without spin–orbit coupling or phonons, as the bare bands' conductivity masses, averaged over each edge's carriers at 300 K", "program": "The DFT code and BoltzTraP2 26.3.1", "known_error": "In our tests against HSE06 with spin–orbit coupling, r²SCAN's mean masses were 8% off for the electrons of 12 semiconductors and 13% off for the holes of nine, which were mostly too light."}, "notes": ["A carrier's mass is the harmonic mean over directions.", "The distance to the next band is the least at one k-point, among the states within 0.1 eV of the edge.", "Spin–orbit coupling on its heavy atoms can change the masses markedly.", "Coordinates of k are in the reciprocal axes of the conventional cell.", "The remaining notes are on the crystal's structure and ground state.", "The gap in r²SCAN+rVV10 is typically 20 to 30% too narrow, by our tests.", "With spin–orbit coupling a gap in r²SCAN+rVV10 is usually too narrow, so it needn't be nearer the real one than the gap without."], "structure": {"cell": {"a": 7.793, "b": 13.497, "c": 7.841, "beta": 109.35}, "sites": [["Sr", "4i", 0.2371, 0, 0.7283], ["Sr", "8j", 0.246, 0.3304, 0.7295], ["Te", "2a", 0, 0, 0], ["Te", "4g", 0, 0.3351, 0], ["Se", "2d", 0, 0.5, 0.5], ["S", "4h", 0, 0.1668, 0.5]], "relaxed_in": "r²SCAN+rVV10", "starting_structure": "a calculated one from the Alexandria database"}, "values": {"electron_mass_mₑ": 0.39, "electron_masses_by_direction_mₑ": {"at 4° from a": 0.38, "along b": 0.39, "at 4° from the normal to the ab plane": 0.4}, "electron_density_of_states_mass_mₑ": 0.97, "effective_density_of_conduction_states_at_300_K_per_cm3": 2.4e+19, "conduction_bottom_at": "zone-boundary point k = (0.5, 0.5, −0.5)", "distance_to_the_next_conduction_band_eV": 0.52, "hole_mass_mₑ": 0.72, "hole_masses_by_direction_mₑ": {"along a": 0.61, "along b": 0.61, "normal to the ab plane": 1.2}, "hole_density_of_states_mass_mₑ": 1.2, "effective_density_of_valence_states_at_300_K_per_cm3": 3.2e+19, "valence_top_at": "Γ", "distance_to_the_next_valence_band_eV": 0.0}, "ground_state": {"method": "r²SCAN+rVV10", "program": "dft", "energy_above_hull_meV_per_atom": 35, "magnetic_order": "none"}, "notes_on_the_results": {"notes": ["Two bands meet at the valence top, to within 5 meV."]}, "run_times": {"this_property": ["r²SCAN+rVV10 single point with band energies, 6 runs (12 atoms, 3×3×3 k-mesh): from 12 s to 23 s (both of those: bands at 320 k-points) on 16 vCPUs (AMD EPYC), summing to 1.9 min.", "BoltzTraP2, band interpolation and Boltzmann transport (12 atoms, 5 bands, 809 irreducible k-points): 29 s on 4 vCPUs (AMD EPYC).", "Together these used 32 vCPU-minutes."]}}